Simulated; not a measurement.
{"what": "The passage of one Ga atom through monolayer 1H-WSe₂ with one W vacancy.", "series": ["Metals through monolayer 1H-WSe₂ with one W vacancy (the metal changes)", "Ga through openings in monolayer 1H-WSe₂ (the opening changes)", "Ga through sheets with one metal vacancy (the sheet changes)"], "method": "Plane-wave PAW DFT in our DFT code, with a smooth cutoff about 450 eV, Gaussian smearing of 0.01 eV, a dipole correction and a search for lower electronic states at each minimum and top. Structures, and every value that names no other method, are from r²SCAN+rVV10 on Γ alone, at its own lattice constant. The values of HSE06+rVV10, rev-vdW-DF2, RPBE are single points at those structures, and not their own minima or saddles. HSE06's rVV10 has our DFT code's own fitted damping. RPBE has no dispersion. Each value under energies includes the change that r²SCAN+rVV10 gave on a Γ-centred 3×3 k-mesh. The periodic cell is neutral, with one guest, and the sheet free-standing, with no substrate, metal film or field. Energies are static, with no zero-point or thermal terms, and with collinear spin and no spin–orbit coupling.", "search": "The learned potential PET-MAD-S 1.6 proposed the structures: it dropped the atom on up to ten spots of each face (or of one, where they're alike) and put it at 16 random places in the sheet, all within 2.5 Å of the defect's middle, and relaxed 2 ways through, of which 1 had its minima relaxed in DFT. The minima and tops given here were then relaxed in r²SCAN+rVV10, with every atom free and the cell fixed, the tops by a climbing elastic band. The atom was also dropped into the widest channel in r²SCAN+rVV10 itself. The path is the lowest over all those hops, which may be joined through copies by symmetry. Hops that looked far lower than the highest weren't climbed. No path was tried on which the atom stays behind in place of one of the sheet's, so a lower route may exist.", "lab_check": "The barriers are unchecked, as we found no measured one for a metal's passage through a known opening. Against related measurements, mostly on supported sheets or bulk crystals, r²SCAN+rVV10 missed two of our marks. Taking a top under the free atom's energy plus 0.3 eV as passable, it gave 4 of 5 reported outcomes (3 of them inferred with DFT's help), but not the only one that was blocked, Au at bilayer silica. For K on graphene it gave a binding 46% (0.46 eV) stronger, and a height just over 7% lower, than those on graphite, against marks of 25% and 7%. It met our marks on 6 bond lengths in graphene's holes (1.2% off on average; 4 are EXAFS fits of N-doped carbon powders) and on adatoms' sites and magnetism (5 of 6 right, but not Co's site).", "known_errors": "The search can miss a lower path or minimum. A second one, with other random starts and twice the effort, moved 5 of 58 random cases' barriers by over 0.1 eV: one down by 0.4 eV (53%), and four up by 8 to 14%. Another learned potential led DFT to a barrier over 0.1 eV lower in 2 of 27 (by 4 to 5%), and to such a deeper minimum in 1 of 28 (by 7% of its binding). Cells about twice as large moved 10 barriers by 0.05 eV on average (1.5% of their mean, but 45% of the smallest), and their binding energies by up to 7%, though the cases that depend most on the k-mesh weren't among them. In 4 cases VASP, on the same structures, differed by up to 0.02 eV in the barrier (at most 8%) and up to 0.13 eV in the binding energy (29% of that one).", "definitions": "A minimum counts if the guest has pulled none of the sheet's atoms from its place and lies within 3.3 Å of the defect's axis, or else only where no other was found. A landing is the lowest such one that an atom dropped from that side relaxed into, which can lie within the sheet, or at which the proposed paths stopped at over 2.2 Å from the middle on that side, if the way from there has the same top. A barrier is the path's top over that landing, so it leaves out the energy to get away again afterwards. The binding energy is the free atom's and the empty sheet's, less that of the deepest minimum that counts, which needn't lie on the path. A height is over the sheet's middle plane, as that lies about the atom. The solid metal is α-Ga.", "empty_sheet": {"cell": "W26Se54", "unstrained_lattice_constant_A": 3.299, "faces_are_alike": false, "widest_straight_channel_radius_to_the_nuclei_A": 1.87, "cell_moment_muB": {"r²SCAN+rVV10": 0.0, "HSE06+rVV10": 0.0, "rev-vdW-DF2": 0.0, "RPBE": 0.0}, "highest_filled_and_lowest_empty_level_from_the_upper_vacuum_eV": {"r²SCAN+rVV10": [-5.15, -4.73], "HSE06+rVV10": [-5.41, -4.64]}, "about": "This is the lowest form that was found from starts near the plain cut. One whose atoms have hopped to other sites could be lower.", "largest_move_as_the_opening_relaxed_A": 0.28}, "free_atom_moment_muB": {"r²SCAN+rVV10": 1.0, "HSE06+rVV10": 1.0, "rev-vdW-DF2": 1.0, "RPBE": 1.0}, "outcome": "From above the atom relaxes as far as it does from below, so no barrier was found on the way in. What holds it back is the depth of its minimum. Another drop stopped further out, at a height of 3.6 Å and 2.3 eV higher in r²SCAN+rVV10, and the hop in from there wasn't climbed. From below, another drop stopped further out, at a height of -3.6 Å and 2.3 eV higher in r²SCAN+rVV10, and the hop in from there wasn't climbed. In r²SCAN+rVV10 the opening holds the atom 4.0 eV more tightly than the perfect sheet does, so getting away costs more than passing.", "energies": {"barrier_from_above_eV": {"r²SCAN+rVV10": 0.0}, "barrier_from_below_eV": {"r²SCAN+rVV10": 0.0}, "binding_energy_eV": {"r²SCAN+rVV10": 4.96, "HSE06+rVV10": 5.52, "rev-vdW-DF2": 4.16, "RPBE": 3.59}, "deepest_minimum_over_the_solid_metal_eV": {"r²SCAN+rVV10": -1.93}, "deepest_minimum_over_an_adatom_on_the_perfect_sheet_eV": {"r²SCAN+rVV10": -4.03, "HSE06+rVV10": -4.59, "rev-vdW-DF2": -3.2, "RPBE": -3.12}}, "agreement": {"binding_energy": "The 4 functionals span 1.93 eV (39% of r²SCAN+rVV10's value), and agree on the sign."}, "landing_from_above": {"height_A": -0.0, "nearest_neighbours_A": {"Se": [2.58, 2.58, 2.58, 2.58, 2.58, 2.58]}, "guest_hirshfeld_moment_muB": 0.08, "guest_bader_charge_e": 1.1, "largest_move_of_a_sheet_atom_A": 0.3, "cell_moment_muB": {"r²SCAN+rVV10": 3.0, "HSE06+rVV10": 3.0, "rev-vdW-DF2": 1.0, "RPBE": 3.0}, "highest_filled_and_lowest_empty_level_from_the_upper_vacuum_eV": {"r²SCAN+rVV10": [-5.15, -4.68], "HSE06+rVV10": [-5.4, -4.5]}}, "structures": {"about": "Cartesian positions in Å, from r²SCAN+rVV10, of the guest and of 24 of the sheet's atoms about its way.", "cell": [[14.846, 8.572, 0.0], [-14.846, 8.572, 0.0], [0.0, 0.0, 17.0]], "empty": ["W 3.34 -0.06 0.00", "Se 5.00 -0.96 -1.69", "Se -3.28 1.87 1.69", "Se -3.23 1.89 -1.60", "Se 1.62 -0.92 1.52", "Se 1.77 -1.02 -1.77", "W -1.61 2.90 0.11", "Se 0.00 2.09 1.87", "Se 0.00 1.78 -1.42", "Se -1.64 4.77 -1.61", "W 1.61 2.90 0.11", "Se 3.28 1.87 1.69", "Se 3.23 1.90 -1.60", "Se 1.64 4.77 -1.61", "W -1.73 -2.85 -0.11", "Se 0.00 -3.72 1.54", "Se 0.00 -3.79 -1.74", "W 1.73 -2.85 -0.12", "Se 3.31 -3.81 1.62", "Se -3.31 -3.81 1.62", "Se -4.99 -0.96 -1.69", "W -3.34 -0.06 0.00", "Se -1.63 -0.92 1.52", "Se -1.76 -1.02 -1.76"], "landing_from_above": ["Ga 0.00 0.00 0.00", "W 3.42 -0.03 0.00", "Se 5.01 -0.98 -1.69", "Se -3.29 1.90 1.65", "Se -3.29 1.90 -1.65", "Se 1.73 -1.00 1.63", "Se 1.73 -1.00 -1.63", "W -1.68 2.98 0.00", "Se 0.00 1.99 1.63", "Se 0.00 1.99 -1.63", "Se -1.66 4.82 -1.69", "W 1.68 2.98 0.00", "Se 3.29 1.90 1.65", "Se 3.29 1.90 -1.65", "Se 1.66 4.82 -1.69", "W -1.74 -2.94 0.00", "Se 0.00 -3.80 1.65", "Se 0.00 -3.80 -1.65", "W 1.74 -2.94 0.00", "Se 3.35 -3.85 1.69", "Se -3.35 -3.85 1.69", "Se -5.00 -0.98 -1.69", "W -3.42 -0.03 0.00", "Se -1.73 -1.00 1.63", "Se -1.73 -1.00 -1.63"]}, "run_times": ["relaxation with r²SCAN+rVV10 in our DFT code (3 atoms): 8 s on 8 vCPUs (AMD EPYC).", "starting structures, relaxed by the learned potential PET-MAD-S 1.6 (80 atoms): 45 s on 4 vCPUs (AMD EPYC).", "r²SCAN+rVV10 relaxations in our DFT code, with searches for lower electronic states, 29 runs (80 to 81 atoms): 159 to 1,493 s each on 16 vCPUs (AMD EPYC, Intel Xeon).", "a search for resting places and paths, by the learned potential PET-MAD-S 1.6 (81 atoms): 182 s on 8 vCPUs (Intel Xeon).", "single points in our DFT code, with searches for lower electronic states, by r²SCAN+rVV10, rev-vdW-DF2, RPBE, 4 runs (1 to 81 atoms): 396 to 2,166 s each on 16 vCPUs (AMD EPYC, Intel Xeon).", "HSE06+rVV10 single point in our DFT code, started from r²SCAN+rVV10's, with searches for lower electronic states, 2 runs (81 atoms): 54 to 58 s each on one H100.", "HSE06+rVV10 single point in our DFT code, started from r²SCAN+rVV10's, with searches for lower electronic states, 2 runs (1 to 80 atoms): 32 to 51 s each on one H200.", "r²SCAN+rVV10 relaxation of the solid metal in our DFT code (4 atoms): 25 s on 8 vCPUs (AMD EPYC)."]}